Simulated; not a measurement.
{"formula": "Tl2TeBr6", "space_group": "P4/mnc", "property": "Bader charges", "method": {"name": "r²SCAN+rVV10, with Bader's analysis of the density", "program": "our DFT code", "known_error": "In our tests on over 100 crystals, our DFT code's and VASP's mean charges of an element differed by 0.01 e in the median, and by about 0.3 e at most, in perchlorates, where our DFT code's match a calculation with all the electrons."}, "notes": ["A Bader charge is not an oxidation state: in a salt it's usually smaller, and in an alloy it also counts how the atoms share the space.", "Our own script averages the atoms' charges, and gives any maximum of the density on a bond between two like atoms of a non-metal or metalloid to those atoms.", "The values leave out spin–orbit coupling.", "The remaining notes are on the crystal's structure and ground state.", "Without spin–orbit coupling, the gap in r²SCAN+rVV10 of a halide of Tl or Pb is typically about 10% too narrow.", "With spin–orbit coupling a gap in r²SCAN+rVV10 is usually too narrow, so it needn't be nearer the real one than the gap without."], "structure": {"cell": {"a": 7.28, "c": 10.987}, "sites": [["Tl", "4d", 0, 0.5, 0.25], ["Te", "2a", 0, 0, 0], ["Br", "4e", 0, 0, 0.2476], ["Br", "8h", 0.2052, 0.3097, 0]], "relaxed_in": "r²SCAN+rVV10", "starting_structure": "a measured one from the Crystallography Open Database"}, "values": {"mean_charges_e": {"Tl": 0.74, "Te": 1.42, "Br": -0.48}, "mean_basin_volumes_Å3": {"Tl": 32.5, "Te": 19.2, "Br": 34.5}}, "ground_state": {"method": "r²SCAN+rVV10", "program": "our DFT code", "energy_above_hull_meV_per_atom": 0, "magnetic_order": "none"}, "run_times": {"this_property": ["Our DFT code, r²SCAN+rVV10 single point with Bader charges (18 atoms, 64 k-points): 37 s on 4 vCPUs (AMD EPYC)."]}}